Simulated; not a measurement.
{"formula": "Sc2MgAl", "space_group": "Fm-3m", "property": "Bader charges", "method": {"name": "r²SCAN, with Bader's analysis of the density", "program": "our DFT code", "known_error": "In our tests on over 100 crystals, our DFT code's and VASP's mean charges of an element differed by 0.01 e in the median, and by about 0.3 e at most, in perchlorates, where our DFT code's match a calculation with all the electrons."}, "notes": ["A Bader charge is not an oxidation state: in a salt it's usually smaller, and in an alloy it also counts how the atoms share the space.", "Our own script averages the atoms' charges, and gives any maximum of the density on a bond between two like atoms of a non-metal or metalloid to those atoms.", "Electrons between the atoms, as in an electride, count as an atom's unless the density has a maximum there."], "values": {"mean_charges_e": {"Sc": 1.18, "Mg": 1.0, "Al": -3.36}, "mean_basin_volumes_Å3": {"Sc": 14.5, "Mg": 10.3, "Al": 43.8}}, "structure": {"cell": {"a": 6.927}, "sites": [["Sc", "8c", 0.25, 0.25, 0.25], ["Mg", "4a", 0, 0, 0], ["Al", "4b", 0.5, 0.5, 0.5]], "relaxed_in": "r²SCAN", "starting_structure": "a calculated one from the Materials Project"}, "ground_state": {"method": "r²SCAN", "program": "our DFT code", "energy_above_hull_meV_per_atom": 0, "magnetic_order": "none"}, "run_times": {"this_property": ["Our DFT code, r²SCAN single point with Bader charges (4 atoms, 14×14×14 k-mesh): 11 s on 4 vCPUs (AMD EPYC)."]}}